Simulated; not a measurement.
{"formula": "K2AgIn3Se6", "space_group": "C2/c", "property": "relaxed structure and ground state", "method": {"name": "rVV10", "program": "VASP 6.6.1", "in_general": "The crystal is relaxed with density functional theory in VASP, a plane-wave PAW code, using rVV10, a nonlocal van der Waals functional, with spin. DFT starts from a learned potential's guess (PET-MAD or PET-OMat) where that lies near the starting structure, and from the starting structure too where the guess goes far. A few collinear magnetic orders are tried wherever a moment survives, and the relaxation keeps the starting symmetry unless such an order lowers it. All this is at 0 K, for perfectly ordered crystals, without zero-point energy, spin–orbit coupling or a Hubbard U. VASP gives the energies, forces and stresses, and our own optimiser moves the atoms and the cell, with the stress corrected for the finite cutoff."}, "structure": {"cell": {"a": 11.848, "b": 11.845, "c": 21.541, "beta": 98.23}, "sites": [["K", "8f", 0.0702, 0.1775, 0.0837], ["K", "8f", 0.1559, 0.449, 0.4162], ["Ag", "4e", 0, 0.0627, 0.25], ["Ag", "4e", 0, 0.5659, 0.25], ["In", "8f", 0.0359, 0.1849, 0.8915], ["In", "8f", 0.2121, 0.4373, 0.609], ["In", "8f", 0.2476, 0.1867, 0.75], ["Se", "8f", 0.0395, 0.3398, 0.5354], ["Se", "8f", 0.0973, 0.4242, 0.173], ["Se", "8f", 0.1188, 0.0523, 0.6729], ["Se", "8f", 0.1391, 0.202, 0.3276], ["Se", "8f", 0.1524, 0.0316, 0.9648], ["Se", "8f", 0.1577, 0.3187, 0.8278]], "relaxed_in": "rVV10", "starting_structure": "a calculated one from the Materials Project", "before_relaxation": {"space_group": "C2/c", "cell": {"a": 11.748, "b": 11.724, "c": 21.384, "beta": 98.1}, "sites": [["K", "8f", 0.0699, 0.1773, 0.0831], ["K", "8f", 0.1549, 0.4498, 0.4168], ["Ag", "4e", 0, 0.0625, 0.25], ["Ag", "4e", 0, 0.5653, 0.25], ["In", "8f", 0.0351, 0.1862, 0.8886], ["In", "8f", 0.2146, 0.4369, 0.6117], ["In", "8f", 0.2471, 0.186, 0.75], ["Se", "8f", 0.0483, 0.334, 0.5393], ["Se", "8f", 0.1006, 0.4261, 0.1748], ["Se", "8f", 0.1171, 0.0544, 0.6744], ["Se", "8f", 0.1397, 0.201, 0.3254], ["Se", "8f", 0.1564, 0.0385, 0.9609], ["Se", "8f", 0.1556, 0.3175, 0.8257]]}}, "values": {"volume_Å3_per_atom": 31.17, "density_g_per_cm3": 4.46, "formation_energy_eV_per_atom": -0.725, "band_gap_eV": 0.82, "least_direct_gap_eV": 0.82, "magnetic_order": "none"}, "notes_on_the_results": {"notes": ["Relaxed K₂AgIn₃Se₆: space group C2/c, 48 atoms in the primitive cell, 31.17 Å³ per atom, 4.46 g/cm³", "Neighbours: K1 and K2 have 7 Se at 3.32 to 3.66 Å. Ag1 and Ag2 have 4 Se at 2.69 to 2.73 Å [AgSe₄ tetrahedron, angles 104 to 119°]. In1, In2 and In3 have 4 Se at 2.63 to 2.66 Å [InSe₄ tetrahedron, angles 99 to 121°]. Se1 and Se5 have 2 In at 2.66 Å (104° apart) and 3 K at 3.32 to 3.66 Å. Se2, Se3, Se4 and Se6 have 2 In at 2.63 to 2.65 Å, 1 Ag at 2.69 to 2.73 Å and 2 K at 3.33 to 3.50 Å.", "Formation energy: −0.725 eV per atom, from bcc K (space group Im-3m), fcc Ag (space group Fm-3m), fcc In (space group Fm-3m, not its usual form) and trigonal Se (space group P3_121).", "Magnetism: no moments survive from a start with parallel spins.", "Band gap (rVV10): 0.82 eV, direct, at Γ."]}, "run_times": {"this_calculation": ["The learned potential PET-MAD, first guess at the structure, which DFT may not use (48 atoms): 10 s on 4 vCPUs (AMD EPYC).", "VASP, rVV10 single point, 3 runs (48 atoms): from 19 min (16 k-points) to 33 min (32 k-points) on 32 vCPUs, summing to 72 min.", "The learned potential PET-OMat, finite-difference Hessian to precondition DFT's relaxation (48 atoms): 12 s on 4 vCPUs (Intel Xeon).", "VASP, rVV10 relaxation (48 atoms, 9 k-points, 4 steps): 33 min on 32 vCPUs (Intel Xeon).", "VASP, rVV10 single point with band energies (48 atoms, 16 k-points, bands at 56 k-points): 99 min on 32 vCPUs (Intel Xeon).", "Together these used 109 vCPU-hours."]}}